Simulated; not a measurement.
{"formula": "LaAl4Cm3O12", "space_group": "R32", "property": "relaxed structure and formation energy", "method": {"name": "r²SCAN", "program": "dft", "known_error": "On compounds of Pa to Cm in our tests, with or without rVV10, it missed over 50 measured formation enthalpies by 0.07 to 0.08 eV per atom and 147 volumes by 2.2% on average."}, "notes": ["DFT took every step of the relaxation. No distortion of lower symmetry was looked for, except any that an order of spins or orbitals brings, so the crystal may be unstable against one.", "The values with spin–orbit coupling rest on a further run, with no atom moved and the spins started along c. All the others leave it out. With Pa to Cm we haven't tested the coupling's effect on the formation energy against measurement, and it can differ much between functionals and between programs.", "The hull is built from a list of measured and predicted phases of these elements, in the same method. Most of those were relaxed by a learned potential and then loosely by DFT, which in a few left the potential's cell as it was.", "In our tests the cohesive energies of Th to Cm missed by up to 1 eV per atom.", "The density takes Cm's mass number as 247.", "A label such as Al1 counts that element's sites, in the structure's order.", "Our list of phases has no other structure of this formula, so none was compared.", "Nearly all the compounds of Cm from which the hull is built are copies of like elements' compounds, so a missing competing phase is likelier than usual.", "Curium has no stable isotope, so this crystal is radioactive.", "The gap in r²SCAN is typically 20 to 30% too narrow, by our tests.", "With spin–orbit coupling a gap in r²SCAN is usually too narrow, so it needn't be nearer the real one than the gap without.", "r²SCAN can choose the wrong magnetic order, or give one to a crystal that really has none."], "caution": "Some of these results are doubtful; see the notes after them.", "structure": {"cell": {"a": 5.342, "c": 25.882}, "sites": [["La", "3a", 0, 0, 0], ["Al", "6c", 0, 0, 0.1253], ["Al", "6c", 0, 0, 0.3753], ["Cm", "3b", 0, 0, 0.5], ["Cm", "6c", 0, 0, 0.2496], ["O", "9d", 0.4581, 0, 0], ["O", "9e", 0.4455, 0, 0.5], ["O", "18f", 0.0013, 0.5542, 0.2494]], "relaxed_in": "r²SCAN", "before_relaxation": {"source": "a guess, made by putting other elements into another crystal's structure, with its cell estimated from like compounds, by learned potentials and a fit to DFT's volumes", "space_group": "R32", "cell": {"a": 5.318, "c": 25.881}, "sites": [["La", "3a", 0, 0, 0], ["Al", "6c", 0, 0, 0.1252], ["Al", "6c", 0, 0, 0.3752], ["Cm", "3b", 0, 0, 0.5], ["Cm", "6c", 0, 0, 0.2495], ["O", "9d", 0.4545, 0, 0], ["O", "9e", 0.447, 0, 0.5], ["O", "18f", 0.0014, 0.5536, 0.2494]]}}, "values": {"formation_energy_eV_per_atom": -3.507, "energy_above_hull_meV_per_atom": 3, "cohesive_energy_eV_per_atom": 6.69, "band_gap_eV": 3.96, "density_g_per_cm3": 9.19, "volume_Å3_per_atom": 10.66, "magnetic_order": "ferrimagnetic", "kind_of_order_is_decided_in_this_method": false, "net_moment_μB_per_formula_unit": 7.0, "formation_energy_with_spin_orbit_eV_per_atom": -3.493, "band_gap_with_spin_orbit_eV": 3.35, "dimensions_of_bonding": 3, "is_polar": false, "nearest_neighbours_Å": {"Al–O": 1.9, "Cm–O": 2.38, "La–O": 2.45}, "neighbours": {"La": "12 O (3 at 2.45, 6 at 2.68 and 3 at 2.90 Å) [LaO₁₂ cuboctahedron]", "Al1 and Al2": "6 O at 1.90 Å [AlO₆ octahedron]", "Cm1 and Cm2": "12 O at 2.38 to 2.96 Å [distorted CmO₁₂ cuboctahedron]", "O1": "2 Al at 1.90 Å (166° apart), 2 La at 2.45 and 2.90 Å and 2 Cm at 2.67 Å", "O2": "2 Al at 1.90 Å (162° apart) and 4 Cm (1 at 2.38, 2 at 2.66 and 1 at 2.96 Å)", "O3": "2 Al at 1.90 Å (163° apart), 3 Cm (1 at 2.38, 1 at 2.65 and 1 at 2.96 Å) and 1 La at 2.68 Å"}, "shortest_distances_of_other_pairs_Å": {"Al–Cm": 3.22, "La–Al": 3.24, "Al–Al": 3.75, "Cm–Cm": 3.76, "La–Cm": 3.77}, "lowest_mixture_of_other_formulas": [{"formula": "AlCmO3", "space_group": "R-3c", "share_of_atoms": 0.75, "formation_energy_eV_per_atom": -3.473, "structure_is_by_analogy": true}, {"formula": "LaAlO3", "space_group": "R-3c", "share_of_atoms": 0.25, "formation_energy_eV_per_atom": -3.617, "structure_is_from": "the Materials Project"}], "energy_above_that_mixture_meV_per_atom": 3}, "notes_on_the_results": {"notes": ["Through its 12 O, La shares faces with 8 Al and 6 Cm, and corners with 6 La and 6 Cm. Through its 6 O, Al1 shares faces with 1 La and 7 Cm, and corners with 6 Al (Al–O–Al 162 to 163°). Through its 6 O, Al2 shares faces with 3 La and 5 Cm, and corners with 6 Al (Al–O–Al 163 to 166°). Through its 12 O, Cm1 shares faces with 8 Al and 6 Cm, and corners with 6 La and 6 Cm. Through its 12 O, Cm2 shares faces with 3 La, 8 Al and 3 Cm, and corners with 12 Cm.", "The formation energy is relative to double hcp La, fcc Al, antiferromagnetic distorted double hcp Cm and O₂ molecules.", "The relaxed crystal is itself among the listed phases, one built by analogy with a form of LaPr₃Al₄O₁₂.", "The magnetic order is undecided, since the lowest states are too close to rank with confidence.", "Whether the band gap is direct is left open, since the calculated cell is nearly 4 copies of a smaller one, whose bands it folds together."]}, "run_times": {"relaxation_and_ground_state": ["r²SCAN single point, 9 runs (spin-polarised): from 31 s (20 atoms, 49 k-points, light settings) to 78 s (20 atoms, 128 k-points, light settings) on 4 vCPUs (Intel Xeon), summing to 7.0 min.", "r²SCAN single point, 8 runs (spin-polarised): from 16 s (40 atoms, 25 k-points, light settings) to 76 s (40 atoms, 98 k-points) on 16 vCPUs, summing to 4.6 min.", "r²SCAN relaxation (20 atoms, 49 k-points, spin-polarised, 7 steps): 57 s on 16 vCPUs (Intel Xeon).", "r²SCAN single point with band energies, 2 runs (20 atoms, 196 k-points, spin-polarised): 38 s (bands at 15 k-points) and 79 s (bands at 37 k-points) on 16 vCPUs (Intel Xeon).", "r²SCAN single point with band energies (20 atoms, 32 k-points, bands at 14 k-points, spin-polarised): 68 s on 4 vCPUs (Intel Xeon).", "r²SCAN+SOC single point with band energies, 2 runs (20 atoms, 32 k-points): 60 s (bands at 14 k-points) and 11 min (with a search for the band edges over many further k-points) on 16 vCPUs (Intel Xeon).", "Together these used 5.6 vCPU-hours."]}}